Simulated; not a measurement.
{"formula": "Cs3Ba2US6", "space_group": "C2/m", "property": "refractive index and optical absorption", "method": {"name": "r²SCAN+rVV10 by independent particles, moved to HSE06's gap, without excitons, local fields, phonons or spin–orbit coupling", "program": "dft", "known_error": "We have no test on magnets, and in our tests on 54 other crystals with direct gaps over 1.2 eV, it missed the refractive index measured below the gap by 3% on average."}, "notes": ["In a magnet one shift for all transitions is crude, and those within an ion's own shell, which colour many such crystals, are missing. With uranium, spin–orbit coupling could lower the edge by anything from almost nothing to about 1.2 eV, and no value from this spectrum is corrected for that. If p, d or f levels of uranium form a band edge, spin–orbit coupling mixes them, which can brighten a weak or forbidden transition, though not one that parity forbids. r²SCAN+rVV10 misplaces the f levels of uranium, so the transitions from or to them are unreliable.", "Spin–orbit coupling, which is left out, splits a partly filled f shell, and may change the gap and this spectrum markedly.", "The onsets share the error of HSE06's gap. We have no test on such magnets, and in our tests on four magnetic dioxides of actinides HSE06 missed the measured gap by 0.3 eV on average.", "Coordinates of k are in the reciprocal axes of the conventional cell.", "The remaining notes are on the crystal's structure and ground state.", "A partly filled 5f shell has several states in r²SCAN, and a calculation can end in one that is up to 0.1 eV per atom above the lowest, with another gap and another ranking of the magnetic orders.", "The ground state's moments on uranium are the spins alone, without the orbital moments that spin–orbit coupling brings. The real moments on uranium, and their order, may be quite different, or they may vanish.", "r²SCAN puts the filled 5f levels of uranium too high and the empty ones too low, so the real gap may be much wider than r²SCAN's.", "With spin–orbit coupling a gap in r²SCAN+rVV10 is usually too narrow, so it needn't be nearer the real one than the gap without.", "r²SCAN+rVV10 can choose the wrong magnetic order, or give one to a crystal that really has none."], "caution": "The crystal's structure or ground state is in some doubt; see the notes after the results.", "structure": {"cell": {"a": 7.682, "b": 13.239, "c": 8.315, "beta": 107.78}, "sites": [["Cs", "2a", 0, 0, 0], ["Cs", "4g", 0, 0.3244, 0], ["Ba", "4h", 0, 0.1657, 0.5], ["U", "2d", 0, 0.5, 0.5], ["S", "4i", 0.281, 0, 0.6944], ["S", "8j", 0.2062, 0.3569, 0.6897]], "relaxed_in": "r²SCAN+rVV10", "starting_structure": "a calculated one from the Alexandria database"}, "values": {"refractive_index_at_long_wavelengths": 2.05, "electronic_permittivity": 4.19, "refractive_index_at_589_nm": 2.13, "refractive_index_at_589_nm_by_polarisation": {"perpendicular to the ab plane": 2.1, "along b": 2.15, "along a": 2.15}, "birefringence_at_long_wavelengths": 0.037, "birefringence_at_589_nm": 0.046, "abbe_number": 15, "onset_of_direct_absorption_at_1_per_μm_eV": 3.36, "onset_above_band_gap_eV": 0.61, "onset_of_direct_absorption_at_10_per_μm_eV": 3.7, "direct_absorption_at_589_nm_per_μm": 0, "efficiency_of_an_ideal_solar_cell_0.5_μm_thick_by_direct_absorption_percent": 2.1}, "ground_state": {"method": "r²SCAN+rVV10", "program": "dft", "energy_above_hull_meV_per_atom": 0, "magnetic_order": "ferromagnetic", "kind_of_order_is_decided_in_this_method": false}, "notes_on_the_results": {"notes": ["Every transition is moved up by 1.34 eV, which makes the least direct gap 2.78 eV, as in HSE06. The band gap in HSE06 is 2.75 eV, and without phonons nothing is absorbed between the two.", "The transition across r²SCAN+rVV10's least direct gap, at the zone-boundary point k = (0, 0, 0.5), is forbidden or nearly so: its Kane energy 2|p|²/m is under 0.01 eV. The first transition at that point whose mean Kane energy is 1 eV or more lies 2.36 eV higher.", "Direct absorption that is under 1 per μm, but can still matter in a thick piece, begins at the least direct gap of 2.78 eV.", "The polarisations' onsets lie close together: their spread, from where one reaches 1 per μm to where all do, is 0.03 eV.", "Up to 10 eV, the mean ε₂, smoothed by 0.1 eV, has peaks of 2.6 at 4.0 eV, 4.4 at 5.6 eV, 3.7 at 6.3 eV and 5.4 at 8.3 eV.", "Sunlight (AM1.5G) offers 3.5 mA/cm² above the band gap of 2.75 eV, of which a film 500 nm thick on a mirror, with no reflection at its front, absorbs 0.9. With only the radiative loss of a perfect absorber with that gap, a film's efficiency would be 2.1%.", "The remaining notes are on the crystal's structure and ground state.", "The magnetic order is undecided, since the lowest states are too close to rank with confidence. The spins lie 7.7 Å or more apart and hardly couple, so they would be paramagnetic at all but the lowest temperatures.", "The gap depends on the order: in r²SCAN+rVV10 and on the same k-points, another state, with opposed spins and no net moment, has a gap that is 0.05 eV wider."]}, "run_times": {"this_property": ["HSE06 single point with band energies, 2 runs (12 atoms, 3×3×3 k-mesh, bands at 6 k-points, spin-polarised): 6.5 to 8.1 min each on 16 vCPUs (Intel Xeon).", "PBEsol+U single point, 2 runs (12 atoms, 8 k-points, spin-polarised): 15 to 39 s each on 4 vCPUs (Intel Xeon).", "PBEsol+U search for the lowest filling of the orbitals (12 atoms, 8 k-points, spin-polarised, light settings): 3.0 min on 4 vCPUs (Intel Xeon).", "r²SCAN+rVV10 single point with independent-particle optics, 2 runs (12 atoms, 100 k-points, spin-polarised): 41 s (1 k-point for the optics, 43 empty bands) and 10 min (92 empty bands, k·p interpolation between the k-points) on 16 vCPUs.", "Together these used 7.0 vCPU-hours."]}}